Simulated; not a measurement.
{"material": "amorphous SiO₂/largely crystalline HfO₂ with an oxide layer of 50% C and 50% Ta", "family": "dipole layers between amorphous silica and largely crystalline hafnia", "design": {"dopant": "Ta", "codopant": "C", "share": 50}, "added_cations_1e14_per_cm2": {"C": 3.63, "Ta": 3.63}, "method": "Learned potentials made this structure. NEP89 quenched the two films, and PET-MAD relaxed them, and then, with every mass set to 25 u, melted the middle of the stack at 5000 K, held it at 3200 K for 4.5 ps, cooled it to 1400 K in 9 ps and then to 100 K, and relaxed it. r²SCAN at 500 eV (PAW, Γ point, dipole correction) then relaxed it for up to 12 steps, towards 0.12 eV/Å. Atoms tagged 0 stayed where the potentials put them, and those tagged 2 moved as one body. The undoped stacks' and crystalline oxides' values were calculated beforehand in the DFT code, with the same PAW files. A threshold shift is the vacuum step of a blank, which is the same stack with a layer of HfO₂, less this stack's. In trials with C alone, no chain of bonds joined the silica to the hafnia in 12 of 16 cells. The shift of such a cell is that of two separate faces with the oxide between them, and not of a bonded gate stack. About half of the carbon was free CO₂.", "check_against_measurements": "This method missed its check: for six elements, differences between mean shifts were 0.32 V off, where 0.25 was allowed and predicting no change gives 0.44. That supports a large change's direction, and not its size. The other quantities are unchecked.", "limits": "There is no silicon channel, gate metal or fixed charge, and the layer was put at the interface by hand. The potentials have no explicit long-range electrostatics. PET-MAD's energies favour large dipoles more than r²SCAN's do, so it probably exaggerates differences between layers. The slab's free faces can set its gap. The melt's height is fixed by an assumed volume for each oxide, which the added thickness mostly repeats.", "note": "This is one small glass. Its step scatters from glass to glass by 0.6 to 1.2 V, depending on the layer, so only the mean of many is a prediction. A state's shares are as the DFT code divides it among the atoms, and another division would give other shares.", "zero_of_the_shifts": "The blank only adds HfO₂ to HfO₂, which should shift nothing, yet its vacuum step lies 0.26 ± 0.05 V from that of the stack with no layer, for an unknown cause. So the zero of these shifts is unsure by about that much, and those from the blank were mostly more negative than the measured ones.", "threshold_shift_of_all_cells_V": {"mean": -0.28, "standard_error": 0.088, "cells": 122, "mean_from_the_stack_with_no_layer": -0.017}, "r2SCAN": {"vacuum_step_hafnia_less_silica_eV": -0.564, "slab_gap_eV": 3.291, "highest_filled_state_shares": {"O": 0.95, "Si": 0.0, "Hf": 0.05, "Ta": 0.0, "C": 0.0}, "lowest_empty_state_shares": {"O": 0.34, "Si": 0.03, "Hf": 0.0, "Ta": 0.63, "C": 0.0}, "threshold_shift_V": -0.819, "largest_force_left_eV_per_angstrom": 0.545, "dopants": {"C": {"effective_coordination_number": 2.18, "oxygen_bond_angstrom": 1.189, "share_of_its_oxygens_on_Si": 0.0, "share_of_its_oxygens_on_Hf": 0.33}, "Ta": {"effective_coordination_number": 4.53, "oxygen_bond_angstrom": 1.915, "share_of_its_oxygens_on_Si": 0.5, "share_of_its_oxygens_on_Hf": 0.5}}, "Si_O_Si_bridges": 43, "oxygens_on_one_Si": 11, "O_O_bonds": 0}, "structure_from_the_learned_potentials": {"cell_angstrom": [10.5, 10.5, 30.0], "elements": "O O O O O O O O Si O Si O O O Si O Si O O Si O Si O O Si Si Si O O O Si O O O Si O Si O O O Si O O O O O O O O Si Si Si Si O Si O O O O Si O O Si O Si O Si O O O Si Si Hf O O Hf Hf O O O O Hf O O O O O Hf O Hf O O O O Hf O O Hf O Hf O Hf O O O O O O Hf O O O O Hf Hf Hf O Hf O O Hf O O O Hf O Hf O O O Hf Hf O O Hf O Hf O O O Hf O Hf O O O O O Ta O O O O O Ta O Ta Ta O C O O C O O C O O C O", "tags": "00101010110110110010100000011110010101010110100010100010111100111010101121212222121221211112112121121212221122221211212211212212212211211112121111111111111111111111111111", "positions_angstrom": [[5.346, 7.885, 5.506], [6.791, 5.822, 5.907], [9.312, 9.37, 9.455], [0.037, 2.566, 6.722], [5.18, 4.697, 11.896], [3.437, 4.273, 8.141], [7.068, 6.44, 11.977], [1.665, 0.792, 5.754], [3.748, 8.941, 11.358], [7.392, 0.363, 10.54], [1.586, 2.216, 6.516], [7.245, 4.823, 9.958], [1.152, 0.147, 10.527], [2.336, 8.826, 7.252], [8.416, 0.281, 9.282], [1.703, 3.617, 9.766], [7.77, 0.373, 6.354], [4.191, 5.452, 5.882], [7.465, 3.682, 12.389], [1.474, 7.513, 7.729], [5.509, 1.897, 12.187], [8.383, 5.905, 6.176], [7.542, 0.557, 7.95], [5.347, 9.317, 7.702], [9.937, 8.491, 5.966], [5.214, 8.133, 8.817], [2.143, 9.734, 5.891], [9.816, 3.912, 18.033], [5.045, 8.288, 12.106], [3.952, 8.554, 9.767], [10.456, 1.223, 10.903], [5.153, 6.782, 7.902], [8.458, 3.424, 8.041], [9.643, 0.156, 11.884], [2.932, 2.97, 8.956], [3.937, 9.81, 18.082], [5.375, 6.476, 6.304], [7.583, 8.957, 12.248], [8.534, 5.994, 7.801], [2.338, 8.165, 11.789], [9.028, 3.075, 6.543], [6.408, 2.769, 14.649], [9.845, 4.748, 9.808], [8.937, 9.77, 6.055], [0.945, 5.363, 11.646], [9.098, 7.178, 5.429], [3.725, 9.862, 5.45], [1.899, 6.135, 6.949], [9.564, 1.409, 9.544], [8.52, 4.809, 8.911], [6.537, 7.912, 11.548], [2.922, 4.879, 6.71], [5.168, 9.394, 6.074], [10.449, 7.977, 7.42], [8.012, 10.492, 12.008], [0.84, 8.941, 5.187], [6.45, 8.009, 9.898], [0.149, 2.714, 11.51], [10.481, 7.683, 11.663], [4.021, 1.721, 11.555], [6.382, 10.398, 5.641], [2.355, 1.893, 7.902], [1.413, 6.752, 12.411], [3.939, 2.209, 9.979], [6.744, 2.382, 13.116], [8.192, 1.866, 5.846], [5.249, 2.806, 15.83], [2.261, 3.598, 5.918], [1.408, 7.565, 9.34], [8.988, 4.465, 5.691], [0.534, 4.135, 10.72], [6.767, 4.898, 11.525], [3.966, 2.442, 24.388], [5.523, 4.083, 16.919], [2.677, 4.195, 24.758], [5.223, 0.869, 18.669], [1.301, 4.193, 23.288], [0.178, 9.444, 22.992], [7.958, 5.937, 22.798], [7.953, 9.438, 22.797], [6.779, 4.198, 21.121], [3.963, 9.442, 24.389], [4.306, 5.742, 18.589], [5.432, 5.942, 22.99], [5.117, 7.692, 24.809], [1.132, 0.504, 17.351], [2.704, 9.442, 22.806], [5.608, 7.622, 19.078], [9.582, 9.405, 19.154], [0.315, 7.657, 19.504], [4.138, 2.583, 18.953], [7.922, 7.69, 24.75], [6.694, 2.388, 19.092], [2.526, 8.813, 15.599], [1.3, 7.694, 23.29], [6.762, 5.931, 19.149], [2.672, 0.692, 24.76], [3.042, 9.484, 20.801], [9.256, 7.656, 20.882], [3.968, 5.942, 24.386], [9.269, 1.016, 20.408], [6.552, 4.193, 23.283], [4.112, 4.285, 20.768], [10.363, 7.694, 24.813], [5.119, 4.192, 24.811], [2.674, 7.695, 24.761], [5.478, 7.407, 17.006], [1.653, 4.233, 21.222], [9.211, 9.442, 24.381], [2.708, 5.946, 22.805], [0.181, 2.444, 22.992], [5.427, 9.444, 22.993], [4.105, 0.609, 20.476], [9.213, 2.443, 24.382], [5.459, 4.144, 19.305], [0.455, 0.646, 19.395], [5.114, 0.693, 24.813], [2.796, 2.56, 20.599], [7.921, 0.694, 24.746], [10.361, 0.693, 24.81], [1.418, 7.182, 15.676], [6.523, 9.502, 19.101], [7.924, 4.195, 24.759], [6.759, 7.709, 21.021], [6.544, 0.694, 23.281], [7.955, 2.451, 22.798], [8.064, 9.486, 20.531], [0.184, 5.945, 22.997], [10.366, 4.191, 24.812], [1.554, 7.699, 21.202], [1.298, 0.693, 23.288], [9.213, 5.941, 24.384], [6.87, 0.658, 21.204], [9.153, 4.115, 20.188], [6.547, 7.694, 23.28], [4.056, 7.767, 20.353], [2.789, 5.884, 20.602], [7.754, 9.399, 15.439], [1.59, 6.166, 19.149], [2.706, 2.44, 22.806], [8.06, 6.03, 20.691], [5.429, 2.444, 22.992], [7.871, 2.371, 20.706], [2.81, 5.954, 16.227], [10.042, 9.207, 15.138], [9.91, 6.122, 16.156], [1.386, 2.345, 19.291], [4.982, 5.566, 14.646], [0.414, 8.834, 10.358], [3.71, 0.077, 11.605], [9.482, 5.926, 19.04], [2.817, 5.853, 13.018], [10.385, 1.7, 14.627], [0.885, 8.07, 17.413], [3.958, 4.461, 13.352], [3.186, 2.844, 12.414], [4.647, 5.831, 16.512], [2.214, 9.554, 17.315], [5.248, 1.469, 16.72], [8.835, 5.907, 15.766], [0.888, 3.748, 15.038], [3.939, 3.25, 14.955], [0.395, 2.717, 14.839], [1.561, 0.605, 21.174], [1.682, 9.382, 19.31], [9.565, 4.58, 18.994], [7.663, 1.05, 13.16], [0.766, 6.98, 13.866], [8.895, 9.321, 15.29], [7.771, 5.719, 15.385]]}, "structure_after_r2SCAN": {"cell_angstrom": [10.5, 10.5, 30.0], "elements": "O O O O O O O O Si O Si O O O Si O Si O O Si O Si O O Si Si Si O O O Si O O O Si O Si O O O Si O O O O O O O O Si Si Si Si O Si O O O O Si O O Si O Si O Si O O O Si Si Hf O O Hf Hf O O O O Hf O O O O O Hf O Hf O O O O Hf O O Hf O Hf O Hf O O O O O O Hf O O O O Hf Hf Hf O Hf O O Hf O O O Hf O Hf O O O Hf Hf O O Hf O Hf O O O Hf O Hf O O O O O Ta O O O O O Ta O Ta Ta O C O O C O O C O O C O", "tags": "00101010110110110010100000011110010101010110100010100010111100111010101121212222121221211112112121121212221122221211212211212212212211211112121111111111111111111111111111", "positions_angstrom": [[5.346, 7.885, 5.506], [6.791, 5.822, 5.907], [9.337, 9.405, 9.408], [0.037, 2.566, 6.722], [5.14, 4.685, 11.705], [3.437, 4.273, 8.141], [7.014, 6.454, 11.965], [1.665, 0.792, 5.754], [3.725, 8.975, 11.309], [7.395, 0.353, 10.536], [1.586, 2.216, 6.516], [7.241, 4.866, 9.917], [1.136, 0.19, 10.503], [2.336, 8.826, 7.252], [8.418, 0.295, 9.28], [1.722, 3.618, 9.8], [7.77, 0.373, 6.354], [4.191, 5.452, 5.882], [7.441, 3.707, 12.314], [1.474, 7.513, 7.729], [5.526, 1.881, 12.081], [8.383, 5.905, 6.176], [7.542, 0.557, 7.95], [5.347, 9.317, 7.702], [9.937, 8.491, 5.966], [5.214, 8.133, 8.817], [2.143, 9.734, 5.891], [9.678, 4.361, 17.489], [4.995, 8.307, 12.083], [3.938, 8.554, 9.733], [10.436, 1.238, 10.904], [5.153, 6.782, 7.902], [8.458, 3.424, 8.041], [9.633, 0.162, 11.878], [2.932, 2.97, 8.956], [3.973, 9.843, 18.0], [5.375, 6.476, 6.304], [7.534, 8.978, 12.271], [8.534, 5.994, 7.801], [2.267, 8.262, 11.686], [9.028, 3.075, 6.543], [6.282, 2.839, 14.516], [9.857, 4.724, 9.775], [8.937, 9.77, 6.055], [0.837, 5.375, 11.664], [9.098, 7.178, 5.429], [3.725, 9.862, 5.45], [1.899, 6.135, 6.949], [9.535, 1.447, 9.555], [8.52, 4.809, 8.911], [6.497, 7.933, 11.555], [2.922, 4.879, 6.71], [5.168, 9.394, 6.074], [10.449, 7.977, 7.42], [8.004, 10.499, 12.012], [0.84, 8.941, 5.187], [6.442, 8.037, 9.902], [0.132, 2.722, 11.523], [10.427, 7.692, 11.562], [4.03, 1.728, 11.488], [6.382, 10.398, 5.641], [2.355, 1.893, 7.902], [1.382, 6.805, 12.311], [3.974, 2.199, 9.912], [6.716, 2.412, 13.032], [8.192, 1.866, 5.846], [5.12, 2.96, 15.678], [2.261, 3.598, 5.918], [1.424, 7.529, 9.329], [8.988, 4.465, 5.691], [0.521, 4.13, 10.725], [6.735, 4.924, 11.467], [3.875, 2.84, 23.898], [5.463, 4.299, 16.66], [2.586, 4.593, 24.268], [5.289, 1.182, 18.543], [1.21, 4.592, 22.798], [0.087, 9.843, 22.501], [7.867, 6.336, 22.307], [7.862, 9.837, 22.307], [6.722, 4.592, 20.646], [3.872, 9.84, 23.898], [4.214, 6.075, 18.19], [5.34, 6.341, 22.5], [5.026, 8.09, 24.319], [1.384, 0.874, 16.882], [2.614, 9.841, 22.315], [5.477, 8.06, 18.625], [9.52, 9.816, 18.669], [0.213, 8.064, 19.032], [4.115, 2.914, 18.682], [7.832, 8.089, 24.259], [6.669, 2.778, 18.651], [2.629, 8.864, 15.366], [1.209, 8.093, 22.8], [6.662, 6.34, 18.686], [2.581, 1.091, 24.269], [2.994, 9.796, 20.31], [9.167, 8.069, 20.415], [3.877, 6.34, 23.896], [9.23, 1.389, 19.964], [6.461, 4.592, 22.793], [4.013, 4.696, 20.386], [10.272, 8.093, 24.323], [5.028, 4.591, 24.32], [2.584, 8.093, 24.271], [5.427, 7.67, 16.555], [1.523, 4.651, 20.707], [9.12, 9.84, 23.89], [2.617, 6.344, 22.314], [0.09, 2.843, 22.502], [5.336, 9.843, 22.503], [4.04, 0.946, 20.163], [9.122, 2.842, 23.891], [5.383, 4.508, 18.948], [0.417, 1.044, 18.908], [5.023, 1.092, 24.322], [2.673, 2.962, 20.152], [7.83, 1.093, 24.256], [10.27, 1.092, 24.32], [1.391, 7.311, 15.57], [6.536, 9.854, 18.654], [7.833, 4.594, 24.268], [6.681, 8.109, 20.549], [6.453, 1.092, 22.79], [7.864, 2.85, 22.307], [8.038, 9.876, 20.068], [0.093, 6.344, 22.507], [10.275, 4.59, 24.322], [1.455, 8.059, 20.708], [1.207, 1.092, 22.798], [9.122, 6.34, 23.893], [6.747, 1.072, 20.643], [9.076, 4.488, 19.664], [6.456, 8.092, 22.79], [4.007, 8.049, 20.026], [2.696, 6.272, 20.095], [7.541, 10.16, 15.898], [1.559, 6.645, 18.55], [2.615, 2.838, 22.316], [7.955, 6.443, 20.208], [5.338, 2.843, 22.502], [7.867, 2.778, 20.236], [2.817, 6.034, 15.846], [9.531, 9.584, 14.833], [9.73, 6.565, 15.856], [1.282, 2.765, 18.8], [5.054, 5.649, 14.316], [0.447, 8.855, 10.308], [3.694, 0.099, 11.548], [9.408, 6.335, 18.583], [2.818, 5.973, 12.788], [10.274, 2.021, 14.646], [0.737, 8.57, 16.991], [3.912, 4.548, 13.182], [3.191, 2.853, 12.316], [4.644, 6.05, 16.166], [2.292, 9.825, 16.97], [5.059, 1.63, 16.562], [8.82, 5.922, 15.497], [0.684, 4.154, 14.558], [3.808, 3.429, 14.82], [0.24, 3.078, 14.614], [1.482, 1.016, 20.672], [1.586, 9.764, 18.881], [9.462, 4.993, 18.489], [7.655, 1.093, 13.138], [0.797, 7.17, 13.759], [8.542, 9.878, 15.375], [7.888, 5.347, 15.146]]}, "run_times": ["melt and quench of 2 cells with the learned potential PET-MAD, 64 runs (170 atoms): 2,721 to 7,234 s each on 4 vCPUs (AMD EPYC, Intel Xeon).", "r²SCAN relaxation, 125 runs (170 atoms): 143 to 1,451 s each on 16 vCPUs (AMD EPYC, Intel Xeon).", "HSE06 single point, 4 runs (170 atoms): 526 to 774 s each on 16 vCPUs (AMD EPYC, Intel Xeon)."]}